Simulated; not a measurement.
{"formula": "Se2S", "space_group": "P1", "property": "band gap", "method": {"name": "HSE06, without phonons or spin–orbit coupling, but for the values that name the coupling", "program": "dft", "known_error": "In our tests on 150 semiconductors to which it gave 1 to 4 eV, HSE06 missed the measured gap by 0.3 eV on average, and was up to about 1 eV too narrow in ionic ones."}, "notes": ["HSE06's band edges were sought on its k-mesh, at points where the ground state's bands lie at or near their edges, and where its own levels pointed to a narrower gap. So a place that symmetry doesn't fix is usually taken from those bands, and is only rough.", "In our tests on 16 gaps under 4 eV, HSE06 with the coupling was 0.2 eV narrower than measured on average, and it can be 1 eV narrower in an ionic crystal.", "Coordinates of k are in the reciprocal axes of the conventional cell."], "caution": "The crystal's structure or ground state is in some doubt; see the notes after the results.", "structure": {"cell": {"a": 4.681, "b": 4.646, "c": 8.367, "alpha": 86.82, "beta": 70.66, "gamma": 85.27}, "sites": [["Se", "1a", 0, 0, 0], ["Se", "1a", -0.0009, 0.3594, 0.3966], ["Se", "1a", 0.3167, 1.0237, 0.4926], ["Se", "1a", 0.7984, 0.6817, 0.8636], ["S", "1a", 0.6353, 0.3498, 0.0663], ["S", "1a", 0.5599, 0.3081, 0.5997]], "relaxed_in": "r²SCAN+rVV10", "starting_structure": "a calculated one from the Alexandria database"}, "values": {"band_gap_eV": 2.41, "gap_type": "indirect", "valence_top_at": "near k = (−0.43, 0.46, 0.18)", "conduction_bottom_at": "zone-boundary point k = (0.5, 0, 0)", "least_direct_gap_eV": 2.5, "least_direct_gap_at": "near k = (0.41, 0.52, 0.65)", "band_gap_with_spin_orbit_eV": 2.33}, "ground_state": {"method": "r²SCAN+rVV10", "program": "dft", "energy_above_hull_meV_per_atom": 56, "band_gap_eV": 1.72, "magnetic_order": "none"}, "notes_on_the_results": {"notes": ["The gap with spin–orbit coupling is HSE06's, less the 0.08 eV that the coupling takes from the gap in r²SCAN on this structure.", "The remaining notes are on the crystal's structure and ground state.", "The crystal's relaxation moved far from the starting structure.", "Another structure of this formula, one built by analogy with a form of TeSe₂, in space group C2, lies 20 meV per atom below the crystal."]}, "run_times": {"this_property": ["HSE06 single point with band energies (6 atoms, 75 k-points, bands at 9 k-points): 29 s on 16 vCPUs (AMD EPYC).", "r²SCAN single point, 2 runs (6 atoms): 12 s (60 k-points) and 32 s (224 k-points) on 4 vCPUs (AMD EPYC).", "r²SCAN single point with band energies (6 atoms, 60 k-points, bands at 213 k-points): 16 s on 16 vCPUs (AMD EPYC).", "r²SCAN single point with band energies, 3 runs (6 atoms, 60 k-points): from 12 s (bands at 30 k-points) to 21 s (bands at 75 k-points) on 4 vCPUs (AMD EPYC), summing to 49 s.", "r²SCAN+SOC single point with band energies (6 atoms, 60 k-points, with a search for the band edges over many further k-points): 26 s on 16 vCPUs (AMD EPYC).", "Together these used 25 vCPU-minutes.", "Of these, the runs added for a study of the band edges with spin–orbit coupling (methods run: r²SCAN, r²SCAN+SOC) used 17 vCPU-minutes.", "A calculation may also rest on runs that weren't added for it."]}}